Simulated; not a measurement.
{"film": "amorphous In–Ga oxide (In:Ga = 1:5)", "defect": "one H in an oxygen vacancy", "method": "Plane-wave PAW DFT in VASP 6.6.1, with the potentials In_d, Ga_d_GW, Zn, O and H, at 450 eV, in a periodic amorphous cell of about 72 metal atoms, made self-consistent at the one k-point (¼, ¼, ¼). Each run begins with a rough one in PBEsol, which in a charged cell gives a BRMIX warning, as it starts from neutral atoms. Every run is a single point at a structure that r²SCAN relaxed in our DFT code, in a cell that a learned potential had quenched. A defect's structure is a minimum from a search about one site. It needn't be the lowest there, nor its charge the stable one. The cell has one defect for about 100 O, and a uniform background cancels any charge. Its O are matched to the perfect film's by the least movement, which also names any vacant site, and a distance from the defect is from the nearest of that site and its H. r²SCAN and LAK are meta-GGAs, and HSE06 is a screened hybrid. A hyperfine coupling, as ESR or ENDOR sees it, is between the cell's one unpaired electron and a nucleus, with the atoms at rest, scalar relativity and no spin–orbit coupling. It has an isotropic (Fermi contact) part and a dipolar one, and its principal values include both. The core's polarisation is included for O, and left out for the metals. The nuclear g-factors are 5.586 for ¹H, −0.758 for ¹⁷O, 1.231 for ¹¹⁵In, 1.344 for ⁶⁹Ga and 0.350 for ⁶⁷Zn, from PySCF's table. An atom's spin is that within its own sphere, so the atoms' spins add up to less than one, and H's small sphere holds only about 37% of a neutral H atom's. The spread is the share of the atoms over which the spin lies, by the participation ratio of their spins' sizes. The pattern's standard deviation is that in field of all the ESR lines together, resolved splittings included, from the couplings of all the cell's In, Ga and H, taken as those isotopes, over all directions, at a g of 2 and in a much greater field. It isn't one line's width, and where one nucleus gives most of it, ESR may see separate lines. In, Ga and Zn count as bonded to O within 2.65, 2.35 and 2.5 Å, and to H within 2.45, 2.2 and 2.25, and H to O within 1.3.", "film's_making": "The film is modelled by 8 cubic, periodic and stoichiometric cells of 180 atoms, with no surface and no hydrogen of their own. A learned potential cooled each from a melt, at 10 K/ps from 1,900 to 700 K, at no pressure. r²SCAN relaxed the cells to zero pressure, though a cube keeps a shear stress of about 1 GPa, and aged them: it put a vacancy (neutral, and +2) or a proton at each O, or a hydride beside each metal atom, relaxed, undid that and relaxed again, and kept any form that was over 0.04 eV lower with no O–O or metal–metal bond. A wider search can still find lower ones. A sputtered or ALD film isn't made so, and its structure may differ.", "known_errors": "Such a form is almost never the stable one, and many sites have none. Of about 2,100, 99% lay over the mean of the two neighbouring charges in HSE06, and a neutral H atom by 1.7 to 3.2 eV. In eight small radicals in r²SCAN, each element's largest principal values were on average within 3% of those of PySCF with all electrons. In another, whose spin lies in a p orbital of O, r²SCAN's isotropic part there was 50% too large, and HSE06's 4%. At a Zn with spin in its d shell, the core's term that is left out can exceed the isotropic coupling. In six defects' cells in r²SCAN, four k-points moved the largest isotropic coupling by at most 3%, though in three the gap closed, so a larger cell, which wasn't tried, might not hold the electron so. LAK's and HSE06's values are at r²SCAN's structure, and would differ at their own. No second code has repeated a film.", "lab_check": "Against the largest principal values at ten nuclei, of interstitial Zn in ZnSe, H in CaF₂, muonium in MgO and the radicals ZnH, GaO and InO, HSE06's median miss was 5%, with eight within 30%, which passes our bars of 15% and three quarters. r²SCAN's was 5%, and LAK's 6%. But the only Ga and In among them, in GaO and InO, were 46 and 68% too small in HSE06, 30 and 44% in r²SCAN, and 10 and 12% in LAK. We found no measured coupling of a vacancy, or in a film.", "series": "Hyperfine couplings: single H atoms in oxygen vacancies in amorphous In–Ga oxide (In:Ga = 1:5)", "cell": {"name": "cell 2, site 98", "atoms_with_no_defect": "In12 Ga60 O108", "side_Å": 12.98, "film's_density_g/cm³": 5.5}, "charge": "0", "hydrogen_is": "H on metal", "metals_about_the_vacant_site_in_the_perfect_film": "Ga3", "atoms_within_4_Å_of_the_defect_or_described_below,_by_their_numbers_in_this_cell,_xyz_in_Å": "the vacant site: 1.89 0.30 0.84; H 179: 0.00 0.00 0.00; Ga 62: -0.03 1.41 0.70; Ga 36: 2.77 -0.44 2.08; O 104: 1.63 2.22 0.00; Ga 66: -1.22 -1.44 -1.37; Ga 45: 2.49 2.52 1.64; O 168: 3.32 1.22 2.77; O 77: -1.30 0.68 2.15; O 119: 0.92 0.84 -2.31; O 161: -1.89 0.21 -1.81; O 79: -0.53 -2.63 -0.10; O 133: 0.68 2.21 2.31; O 76: 4.33 -1.18 1.35; O 112: 4.57 1.38 0.47; O 95: -1.45 2.63 0.37; O 75: 2.56 -1.90 -1.23; O 72: 0.20 -1.77 -2.54; Ga 21: 1.98 -0.67 -2.43; Ga 42: 2.26 2.20 -1.73; Ga 44: -0.71 1.02 -3.06; Ga 67: 1.25 -3.03 -0.50; O 106: 2.24 -1.68 3.48; O 178: -3.21 -0.16 0.92; Ga 38: -2.10 -1.04 2.39; O 94: 3.43 0.73 -2.12; Ga 41: -2.80 1.63 1.42; O 109: 2.50 -3.21 0.85; Ga 26: 4.16 -2.51 -0.19; Ga 61: 5.24 0.44 -0.98; In 8: -0.29 1.02 4.02; Ga 63: 1.77 -1.09 5.22; Ga 50: 5.89 -0.19 1.62; Ga 12: 2.95 1.98 4.51", "electrons": "one more than O²⁻, OH⁻, H⁻ and H₂ need", "spin's_spread": {"r²SCAN": 0.018, "LAK": 0.019, "HSE06": 0.017}, "atom_with_the_most_spin_in_its_sphere": {"r²SCAN": "Ga 36", "LAK": "Ga 36", "HSE06": "Ga 36"}, "nuclei,_which_are_any_H_and_the_atoms_with_the_most_spin_or_contact_density": [{"nucleus": "¹H of atom 179", "neighbours_(and_how_many_O_each_metal_has)": "Ga at 1.58 Å (4 O); nearest O at 2.60 and 2.62 Å", "spin_in_s,_p_and_d": {"r²SCAN": "0.010 0.000 0.000", "LAK": "0.011 0.000 0.000", "HSE06": "0.008 0.000 0.000"}, "isotropic_coupling_MHz": {"r²SCAN": 39.1, "LAK": 43.5, "HSE06": 31.3}, "principal_values_MHz": {"r²SCAN": [36.2, 37.1, 44.1], "LAK": [40.5, 41.5, 48.3], "HSE06": [28.2, 29.0, 36.8]}}, {"nucleus": "⁶⁹Ga of atom 36", "neighbours": "O at 1.87, 1.89 and 1.94 Å; nearest metal Ga at 3.00 Å", "from_the_defect_Å": 1.69, "in_the_perfect_film": "O at 1.81, 1.85, 1.88 and 1.88 Å; nearest metal Ga at 2.74 Å", "moved_from_there_Å": 0.11, "spin_in_s,_p_and_d": {"r²SCAN": "0.197 0.130 0.001", "LAK": "0.201 0.127 -0.001", "HSE06": "0.202 0.129 0.004"}, "isotropic_coupling_MHz": {"r²SCAN": 3895, "LAK": 4043, "HSE06": 3970}, "principal_values_MHz": {"r²SCAN": [3814, 3815, 4057], "LAK": [3957, 3957, 4214], "HSE06": [3887, 3888, 4135]}}, {"nucleus": "¹⁷O of atom 168", "neighbours_(and_how_many_O_each_metal_has)": "Ga at 1.89 Å (3 O), Ga at 1.90 Å (5 O), Ga at 1.93 Å (5 O)", "from_the_defect_Å": 2.57, "in_the_perfect_film": "Ga at 1.88 Å (4 O), Ga at 1.89 Å (5 O), Ga at 1.95 Å (5 O)", "moved_from_there_Å": 0.07, "spin_in_s,_p_and_d": {"r²SCAN": "0.007 0.065 0.000", "LAK": "0.007 0.067 0.000", "HSE06": "0.008 0.064 0.000"}, "isotropic_coupling_MHz": {"r²SCAN": -64.0, "LAK": -65.4, "HSE06": -64.6}, "principal_values_MHz": {"r²SCAN": [-50.4, -50.9, -90.7], "LAK": [-52.2, -52.9, -91.1], "HSE06": [-50.9, -51.5, -91.4]}}, {"nucleus": "¹⁷O of atom 106", "neighbours_(and_how_many_O_each_metal_has)": "Ga at 1.85 Å (4 O), Ga at 1.89 Å (4 O), Ga at 1.94 Å (3 O)", "from_the_defect_Å": 3.32, "in_the_perfect_film": "Ga at 1.88 Å (4 O), Ga at 1.89 Å (4 O), Ga at 1.91 Å (4 O)", "moved_from_there_Å": 0.12, "spin_in_s,_p_and_d": {"r²SCAN": "0.010 0.050 0.000", "LAK": "0.009 0.055 0.000", "HSE06": "0.010 0.049 0.000"}, "isotropic_coupling_MHz": {"r²SCAN": -89, "LAK": -89, "HSE06": -89}, "principal_values_MHz": {"r²SCAN": [-78, -79, -110], "LAK": [-78, -79, -110], "HSE06": [-79, -79, -110]}}, {"nucleus": "⁶⁹Ga of atom 63", "neighbours": "O at 1.84, 1.85, 1.88 and 1.89 Å; nearest metal In at 3.18 Å", "from_the_defect_Å": 4.6, "in_the_perfect_film": "O at 1.82, 1.83, 1.87 and 1.91 Å; nearest metal Ga at 3.15 Å", "moved_from_there_Å": 0.11, "spin_in_s,_p_and_d": {"r²SCAN": "0.003 0.002 0.001", "LAK": "0.002 0.002 0.001", "HSE06": "0.003 0.002 0.001"}, "isotropic_coupling_MHz": {"r²SCAN": 57.9, "LAK": 48.1, "HSE06": 49.7}, "principal_values_MHz": {"r²SCAN": [55.6, 56.4, 61.6], "LAK": [45.8, 46.5, 52.0], "HSE06": [47.5, 48.2, 53.5]}}, {"nucleus": "⁶⁹Ga of atom 50", "neighbours": "O at 1.85, 1.85, 1.87, 2.02 and 2.35 Å; nearest metal Ga at 2.76 Å", "from_the_defect_Å": 4.1, "in_the_perfect_film": "O at 1.83, 1.83, 1.85 and 1.95 Å; nearest metal Ga at 2.82 Å", "moved_from_there_Å": 0.11, "spin_in_s,_p_and_d": {"r²SCAN": "0.003 0.002 0.000", "LAK": "0.002 0.002 0.000", "HSE06": "0.002 0.002 0.000"}, "isotropic_coupling_MHz": {"r²SCAN": 55.0, "LAK": 47.2, "HSE06": 47.4}, "principal_values_MHz": {"r²SCAN": [53.2, 53.6, 58.2], "LAK": [45.3, 45.6, 50.5], "HSE06": [45.6, 46.1, 50.6]}}, {"nucleus": "⁶⁹Ga of atom 12", "neighbours": "O at 1.86, 1.87, 1.93, 1.95 and 2.17 Å; nearest metal Ga at 2.86 Å", "from_the_defect_Å": 4.17, "in_the_perfect_film": "O at 1.88, 1.89, 1.89, 1.92 and 2.18 Å; nearest metal Ga at 2.82 Å", "moved_from_there_Å": 0.12, "spin_in_s,_p_and_d": {"r²SCAN": "0.002 0.001 0.001", "LAK": "0.002 0.001 0.001", "HSE06": "0.002 0.001 0.001"}, "isotropic_coupling_MHz": {"r²SCAN": 45.4, "LAK": 36.6, "HSE06": 38.6}, "principal_values_MHz": {"r²SCAN": [43.7, 44.4, 48.1], "LAK": [34.9, 35.5, 39.4], "HSE06": [36.9, 37.5, 41.4]}}], "ESR_pattern's_standard_deviation_mT": {"whole": {"r²SCAN": 155.7, "LAK": 161.6, "HSE06": 158.7}, "without_the_nucleus_that_adds_most": {"r²SCAN": 5.4, "LAK": 4.4, "HSE06": 4.1}}, "run_times": ["r²SCAN single point with spin, and hyperfine couplings, in VASP (180 atoms): 2,192 s on 16 vCPUs (AMD EPYC).", "LAK single point with spin, and hyperfine couplings, in VASP (180 atoms): 2,346 s on 16 vCPUs (AMD EPYC).", "HSE06 single point with spin, and hyperfine couplings, in VASP (180 atoms): 5,136 s on 32 vCPUs (AMD EPYC)."]}